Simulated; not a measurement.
{"formula": "RbLiNpCl5", "space_group": "C2/c", "property": "band gap", "method": {"name": "HSE06, without phonons or spin–orbit coupling", "program": "dft", "known_error": "We have no test on such magnets, and in our tests on four magnetic dioxides of actinides HSE06 missed the measured gap by 0.3 eV on average."}, "notes": ["Whether the gap is direct is judged in the zone of the magnetic cell, which is twice as large as the crystal's primitive cell and folds its bands.", "Spin–orbit coupling, which is left out, splits a partly filled f shell, and may change this gap markedly.", "The remaining notes are on the crystal's structure and ground state.", "A partly filled 5f shell has several states in r²SCAN, and a calculation can end in one that is up to 0.1 eV per atom above the lowest, with another gap and another ranking of the magnetic orders.", "The ground state's moments on neptunium are the spins alone, without the orbital moments that spin–orbit coupling brings. The real moments on neptunium, and their order, may be quite different, or they may vanish.", "r²SCAN puts the filled 5f levels of neptunium too high and the empty ones too low, so the real gap may be much wider than r²SCAN's, as it was by 1.5 to 2 eV in our tests of three dioxides.", "r²SCAN+rVV10 can choose the wrong magnetic order, or give one to a crystal that really has none."], "structure": {"cell": {"a": 8.673, "b": 12.204, "c": 9.821, "beta": 110.14}, "sites": [["Rb", "4e", 0, 0.3601, 0.25], ["Li", "4e", 0, 0.6876, 0.25], ["Np", "4a", 0, 0, 0], ["Cl", "4e", 0, 0.098, 0.25], ["Cl", "8f", 0.1157, 0.2001, 0.6163], ["Cl", "8f", 0.1841, 0.4255, 0.9376]], "relaxed_in": "r²SCAN+rVV10", "starting_structure": "a calculated one from the Alexandria database"}, "values": {"band_gap_eV": 3.86, "gap_type": "direct", "least_direct_gap_eV": 3.86, "band_gap_with_spin_orbit_eV": null}, "ground_state": {"method": "r²SCAN+rVV10", "program": "dft", "energy_above_hull_meV_per_atom": 82, "band_gap_eV": 1.92, "band_gap_with_spin_orbit_eV": 1.76, "magnetic_order": "antiferromagnetic"}, "notes_on_the_results": {"notes": ["HSE06 with spin–orbit coupling isn't set up here for magnets. The change that the coupling makes in r²SCAN+rVV10 would leave a gap of 3.70 eV, but what it does to this partly filled shell there needn't hold in HSE06."]}, "run_times": {"this_property": ["HSE06 single point with band energies, 2 runs (32 atoms, 6 k-points, bands at 6 k-points, spin-polarised): 16 to 19 min each on 32 vCPUs (Intel Xeon).", "PBEsol+U single point, 2 runs (32 atoms, 4 k-points, spin-polarised): 53 s to 6.7 min each on 4 vCPUs (Intel Xeon).", "PBEsol+U search for the lowest filling of the orbitals (32 atoms, 4 k-points, spin-polarised, light settings): 11 min on 4 vCPUs (Intel Xeon).", "Together these used 20 vCPU-hours."]}}